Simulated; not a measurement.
{"title": "The binding of Ru–F pairs in Cu", "host": {"structure": "face-centred cubic", "space_group": "Fm-3m (225)", "sites_in_the_supercell": 108, "its_shortest_side_Å": 10.7}, "method": "Plane-wave PAW DFT in VASP 6.6.1, at 0 K and with no zero-point energy, in one periodic supercell of the ideal crystal. The learned potential PET-MAD proposed starts, and r²SCAN relaxed them. PBEsol and RPBE are single points on those structures, scaled to each one's own volume, and might themselves prefer others. All three share r²SCAN's corrections for a denser k-mesh and for elastic images. Relaxations were at a fixed lattice, at 420 eV on a 2×2×2 shifted mesh. The pairs' began shaken, and any symmetry that they nearly ended with was then made exact. The guests' values are from final single points at 500 eV, on a 4×4×4 shifted mesh, with Gaussian smearing of 0.2 eV extrapolated to none. The denser mesh is 6×6×6 shifted, with r²SCAN's density held, so VASP warns of its stress and forces, which aren't used. The potential relaxed 27 placings of the pair, and r²SCAN 5 of those: the nearest few, and the potential's lowest. So a lower form, or a bound one further apart, can have been missed. Sites are compared without the correction for images, with a replaced atom going to the bulk. Alone, Ru was relaxed with spin. No lone moment over 0.15 μB lasted, and the pairs ran without spin. A run with spin began with a few cycles of PBEsol+U, which aren't meant to converge, so that its moments started full. No value has a U.", "definitions": "A binding energy is the total energy of the two lone guests' cells, less that of the pair's cell and the perfect one, so it's positive where they attract. It's corrected for each cell's elastic energy with its periodic images, by point dipoles in an anisotropic continuum, from r²SCAN's stresses and stiffness in all three methods. Each guest is on the site that r²SCAN found lowest for it alone, of those listed as tried, and may shift in a pair. Only the lowest place of each sort is given, and another, such as a second kind of void, can lie within 0.03 eV. The host lacks only the atoms that the guests replace. No further vacancy, antisite or third guest takes part, and nothing precipitates, though any of those may lie far lower. Spins are collinear, with no spin–orbit coupling. A relaxation volume is that by which the free crystal would swell, and a moment is that in the atom's own sphere. A guest's neighbours are the host's atoms up to 0.35 Å beyond its nearest. A lone guest's offset of under 0.1 Å from its site may only be left from a shaken start.", "lab_check": "Pairs of two substitutional guests narrowly missed one of our marks against measurements. For five first-neighbour pairs of In in Cu and Ag, measured by perturbed angular correlation (tabulated by Baumvol et al., Phys. Rev. B 22, 5115), r²SCAN's mean error is 0.032 eV, or 29% of their mean binding, where the mark was 30%. But its mean error in their differences is 78% of the mean difference, where the mark was 70%. The sign is right in those five, and in five of six others of In in Ag (measured by Sternik and Królas). The sixth, In–Mn, attracts in the lab, while r²SCAN finds next to no binding. No other host, and no non-metal guest, was checked.", "known_errors": "The cell's size is probably the largest error. Going from 108 to 256 atoms moved r²SCAN's binding energy of the closest pair by 0.004 eV (2%) for Al–Al in Cu and 0.005 (10%) for Cu–Cu in Al, but by 0.08 (48%) for Ti–O in Al, whose greatest fell by 0.06 (60%). So one of under about 0.1 eV may be the cell's, even where the methods agree. Relaxing at the coarser settings can leave 0.02 eV, which is 20% of a weak binding of 0.1 eV. In five cases, denser meshes moved r²SCAN's by up to 0.024 eV (at most 14% of a case's largest), and the other two methods', with the shared correction, by up to 0.04 (at most 42%). In two, a higher cutoff with harder datasets moved them by up to 0.008 eV (5%). Those tests moved a lone guest's relaxation volume by up to 1.3 Å³ (20%). A harder search with the same potential, from another seed, found no lower pair in 6 of 6 cases. All these tests were in Al or Cu, but for one of the self-consistent mesh in Mo. Halving the smearing moves a binding energy by 0.005 eV on average (5% of a weak one), and by up to 0.025. No second code has repeated these values.", "host's_volume_per_atom_Å³": {"r²SCAN": 11.39, "PBEsol": 11.31, "RPBE": 12.41}, "lone_guests_in_r²SCAN": {"Ru": {"site": "in place of Cu", "neighbours_Å": "12 Cu at 2.56", "off_its_site_Å": 0.0, "Bader_charge": -0.26, "moment_μB": 0.0, "relaxation_volume_Å³": 3.2, "principal_elastic_dipoles_eV": [3.3, 3.3, 3.3]}, "F": {"site": "in place of Cu", "other_sites_tried_eV_above_it": {"between the sites": 0.93}, "neighbours_Å": "1 Cu at 2.26, 2 Cu at 2.35, 1 Cu at 2.45, 2 Cu at 2.49", "off_its_site_Å": 0.36, "Bader_charge": -0.75, "relaxation_volume_Å³": 0.9, "principal_elastic_dipoles_eV": [0.8, 0.9, 1.0]}}, "pairs": [{"distance_Å": 2.26, "binding_energy_eV": {"r²SCAN": -0.166, "PBEsol": -0.18, "RPBE": -0.21}, "of_which_the_corrections_eV": {"for_images": 0.001, "to_the_densest_mesh": 0.001}, "r²SCAN": {"their_sites'_distance_Å": 2.53, "shared_neighbours": 2, "change_in_relaxation_volume_Å³": -0.4, "host's_largest_move_Å": 0.12, "Ru": {"neighbours_Å": "1 Cu at 2.54, 1 Cu at 2.55, 1 Cu at 2.56, 2 Cu at 2.57, 2 Cu at 2.58, 1 Cu at 2.59, 3 Cu at 2.60", "off_its_site_Å": 0.1, "Bader_charge": -0.08}, "F": {"neighbours_Å": "1 Cu at 2.27, 1 Cu at 2.36, 1 Cu at 2.45, 1 Cu at 2.50, 1 Cu at 2.59", "off_its_site_Å": 0.36, "Bader_charge": -0.74}}}, {"distance_Å": 2.9, "binding_energy_eV": {"r²SCAN": -0.157, "PBEsol": -0.173, "RPBE": -0.193}, "of_which_the_corrections_eV": {"for_images": 0.001, "to_the_densest_mesh": -0.005}, "r²SCAN": {"their_sites'_distance_Å": 2.53, "shared_neighbours": 0, "change_in_relaxation_volume_Å³": -0.4, "host's_largest_move_Å": 0.08, "Ru": {"neighbours_Å": "2 Cu at 2.54, 4 Cu at 2.55, 1 Cu at 2.57, 2 Cu at 2.58, 2 Cu at 2.59", "off_its_site_Å": 0.06, "Bader_charge": -0.2}, "F": {"neighbours_Å": "1 Cu at 2.18, 2 Cu at 2.32, 1 Cu at 2.45, 2 Cu at 2.47", "off_its_site_Å": 0.45, "Bader_charge": -0.75}}}, {"distance_Å": 4.05, "binding_energy_eV": {"r²SCAN": 0.017, "PBEsol": -0.001, "RPBE": 0.005}, "of_which_the_corrections_eV": {"for_images": 0.001, "to_the_densest_mesh": -0.013}, "r²SCAN": {"their_sites'_distance_Å": 3.57, "shared_neighbours": 0, "change_in_relaxation_volume_Å³": 0.2, "host's_largest_move_Å": 0.07, "Ru": {"neighbours_Å": "4 Cu at 2.55, 8 Cu at 2.56", "off_its_site_Å": 0.0, "Bader_charge": -0.28}, "F": {"neighbours_Å": "1 Cu at 2.21, 1 Cu at 2.25, 1 Cu at 2.31, 1 Cu at 2.35, 1 Cu at 2.52", "off_its_site_Å": 0.49, "Bader_charge": -0.75}}}, {"distance_Å": 4.34, "binding_energy_eV": {"r²SCAN": 0.036, "PBEsol": 0.029, "RPBE": 0.024}, "of_which_the_corrections_eV": {"for_images": 0.001, "to_the_densest_mesh": -0.018}, "r²SCAN": {"their_sites'_distance_Å": 4.37, "shared_neighbours": 1, "change_in_relaxation_volume_Å³": -0.2, "host's_largest_move_Å": 0.07, "Ru": {"neighbours_Å": "1 Cu at 2.54, 4 Cu at 2.55, 7 Cu at 2.56", "off_its_site_Å": 0.01, "Bader_charge": -0.25}, "F": {"neighbours_Å": "1 Cu at 2.23, 1 Cu at 2.30, 1 Cu at 2.37, 1 Cu at 2.43, 1 Cu at 2.45, 1 Cu at 2.52", "off_its_site_Å": 0.4, "Bader_charge": -0.75}}}], "greatest_binding_energy_of_these_eV": {"r²SCAN": 0.036, "PBEsol": 0.029, "RPBE": 0.024}, "the_methods'_agreement": {"the_closest_form": "repels in r²SCAN, PBEsol and RPBE", "each_method's_lowest_form": "attracts in r²SCAN, PBEsol and RPBE", "methods_that_prefer_another_form_than_r²SCAN's_by_over_0.02_eV": "none"}, "pairing_constant": {"about": "The number of pairs over the product of the lone guests' numbers, all three counted per host atom, in a dilute solution at equilibrium. It's summed over the listed forms that bind, each by its number of orientations, and has no vibrational or magnetic entropy, so it's good only to an order of magnitude at best. It's less sure where a lone guest rattles on its site, as F does in Cu, whose 24 orientations could as well count as one. The guests may not move fast enough to reach it.", "log10_at_100_°C": {"r²SCAN": 0.8, "PBEsol": 0.7, "RPBE": 0.7}, "log10_at_400_°C": {"r²SCAN": 0.6, "PBEsol": 0.5, "RPBE": 0.5}}, "atoms_near_r²SCAN's_lowest_pair_Å": "Ru 0.00 0.00 0.00; F 1.41 1.73 -3.73; Cu -0.05 1.79 -5.41; Cu -0.03 -0.05 -3.56; Cu -0.03 3.62 -3.57; Cu -0.03 1.82 -1.77; Cu 1.80 -0.03 -5.38; Cu 1.79 3.60 -5.38; Cu 1.82 -0.03 -1.78; Cu 1.80 1.80 -0.01; Cu 1.80 -0.01 1.80; Cu -0.01 1.81 1.80; Cu 0.00 -1.81 -1.80; Cu 1.80 -1.82 0.01; Cu -1.81 -1.81 0.00; Cu -0.01 -1.81 1.81; Cu -1.82 1.80 0.01; Cu -1.82 -0.01 1.81; Cu -1.82 0.00 -1.81; Cu 1.79 3.60 -1.77; Cu 3.59 1.78 -5.37; Cu 3.59 -0.02 -3.57; Cu 3.57 3.58 -3.57; Cu 3.58 1.79 -1.79; Cu -1.81 1.79 -3.58", "run_times": ["a reference's energy against its size, by r²SCAN in VASP (1 atoms): 138 s on 32 vCPUs (AMD EPYC).", "a reference's energy against its size, by PBEsol in VASP (1 atoms): 50 s on 32 vCPUs (AMD EPYC).", "a reference's energy against its size, by RPBE in VASP (1 atoms): 55 s on 32 vCPUs (AMD EPYC).", "a relaxation by r²SCAN at the quick settings, in VASP, 11 runs (108 to 109 atoms): 539 to 6,835 s each on 32 vCPUs (AMD EPYC, Intel Xeon).", "the strained host, for its stiffness, by r²SCAN in VASP, 6 runs (1 atoms): 391 to 592 s each on 32 vCPUs (AMD EPYC).", "tests of the perfect cell for a distortion and a moment, by r²SCAN in VASP (108 atoms): 4,659 s on 32 vCPUs (AMD EPYC).", "a single point by r²SCAN at the final settings, and on a denser mesh with its density held, in VASP, 10 runs (108 to 109 atoms): 1,331 to 23,644 s each on 32 vCPUs (AMD EPYC, Intel Xeon).", "a search with the learned potential PET-MAD, 6 runs: 29 to 136 s each on 8 vCPUs (AMD EPYC, Intel Xeon).", "a single point by PBEsol at the final settings, in VASP, 7 runs (108 atoms): 366 to 4,145 s each on 32 vCPUs (AMD EPYC, Intel Xeon).", "a single point by RPBE at the final settings, in VASP, 7 runs (108 atoms): 449 to 12,131 s each on 32 vCPUs (AMD EPYC)."]}